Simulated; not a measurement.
{"formula": "K3Mg2CdCl9", "space_group": "P-3m1", "property": "spin–orbit splittings at the band edges", "method": {"name": "r²SCAN with spin–orbit coupling", "program": "dft", "known_error": "In our tests on 11 semiconductors with no atom heavier than tellurium, r²SCAN's split-off energies were typically 5% under the measured ones (in Carrier and Wei, arXiv:cond-mat/0403409), while its gaps are usually too narrow, and its spin splittings have had only one test against measurement (Sakano et al., arXiv:1205.3005)."}, "notes": ["The bands, and so the gap, were made self-consistent with spin–orbit coupling, with no atom moved.", "The crystal has an inversion, which with time reversal keeps every level twofold, so no band's spins are split.", "The remaining notes are on the crystal's structure and ground state.", "The gap of a halide in r²SCAN+rVV10 is typically 25 to 35% too narrow, by our tests."], "values": {"r²SCAN_gap_without_the_coupling_eV": 4.17, "r²SCAN_gap_with_the_coupling_eV": 4.15, "valence_top_at": "A", "conduction_bottom_at": "Γ", "valence_spin_splitting_meV": 0, "valence_spin_splitting_coefficient_α_eV_Å": 0, "conduction_spin_splitting_meV": 0, "conduction_spin_splitting_coefficient_α_eV_Å": 0}, "structure": {"cell": {"a": 7.083, "c": 8.687}, "sites": [["K", "1a", 0, 0, 0], ["K", "2d", "1/3", "2/3", 0.3343], ["Mg", "2d", "1/3", "2/3", 0.84], ["Cd", "1b", 0, 0, 0.5], ["Cl", "3e", 0.5, 0, 0], ["Cl", "6i", 0.1706, 0.8294, 0.673]], "relaxed_in": "r²SCAN+rVV10", "starting_structure": "a calculated one from the Alexandria database"}, "ground_state": {"method": "r²SCAN+rVV10", "program": "dft", "energy_above_hull_meV_per_atom": 40, "magnetic_order": "none"}, "notes_on_the_results": {"notes": ["Without the coupling, the valence edge at A has three levels within 1.0 meV. With it, the second pair of levels there lies 1.4 meV lower than the first, and the third 69 meV lower. The closest fit to one threefold level has a split-off energy of 68 meV. That doesn't count as a value, since without the coupling another level lies only 290 meV beyond them, and may be among those pairs.", "Without the coupling, the conduction edge isn't a threefold level that lies clear of the other bands, so it gets no split-off energy."]}, "run_times": {"this_property": ["r²SCAN single point, 2 runs (15 atoms): 12 s (36 k-points) and 18 s (135 k-points) on 4 vCPUs (Intel Xeon).", "r²SCAN single point with band energies, 2 runs (15 atoms, 36 k-points): 11 s (bands at 6 k-points) and 16 s (bands at 25 k-points) on 4 vCPUs (Intel Xeon).", "r²SCAN+SOC single point with band energies (15 atoms, 36 k-points, with a search for the band edges over many further k-points): 23 s on 16 vCPUs (Intel Xeon).", "Together these used 9.9 vCPU-minutes."]}}